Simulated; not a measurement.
{"formula": "BaCa2S3", "space_group": "P-3m1", "property": "band gap under pressure", "method": {"name": "r²SCAN+rVV10, from cells of slightly less and more volume with the shape and atoms relaxed, at 0 K", "program": "dft", "known_error": "In our tests of r²SCAN on nine mostly stiff crystals without moments, the gap's dE/d ln V was on average 1.0 eV from the measured one and its dE/dP 7 meV per GPa, though a soft crystal's error per GPa can be many times that."}, "notes": ["The remaining notes are on the crystal's structure and ground state.", "The gap in r²SCAN+rVV10 is typically 20 to 30% too narrow, by our tests."], "values": {"gap_slope_with_pressure_meV_per_GPa": -42.0, "gap_slope_with_log_volume_eV": 2.35, "least_direct_gap_slope_with_log_volume_eV": 2.14, "hydrostatic_bulk_modulus_GPa": 56.0}, "structure": {"cell": {"a": 4.168, "c": 10.311}, "sites": [["Ba", "1a", 0, 0, 0], ["Ca", "2d", "1/3", "2/3", 0.3456], ["S", "1b", 0, 0, 0.5], ["S", "2d", "1/3", "2/3", 0.8081]], "relaxed_in": "r²SCAN+rVV10", "starting_structure": "a calculated one from the Open Quantum Materials Database"}, "ground_state": {"method": "r²SCAN+rVV10", "program": "dft", "energy_above_hull_meV_per_atom": 46, "band_gap_eV": 2.39, "magnetic_order": "none"}, "notes_on_the_results": {"notes": ["With 2% less and more volume (steps of 0.02 in ln V), and the shape and atoms relaxed, the pressure changes by +1.17 and −1.07 GPa, which is a bulk modulus of 56.0 GPa. Each 1% of volume changes a by 0.35% and c by 0.29%.", "The r²SCAN+rVV10 gap changes by −48 meV when squeezed and by +46 meV when stretched, so dE/d ln V is 2.35 eV and dE/dP is −42.0 meV per GPa.", "The least direct gap changes by −44 meV when squeezed and by +41 meV when stretched, so its dE/d ln V is 2.14 eV and its dE/dP is −38.3 meV per GPa."]}, "run_times": {"this_property": ["r²SCAN+rVV10 relaxation in a fixed cell, 4 runs (6 atoms, 243 k-points): from 4 s (1 step) to 6 s (3 steps) on 16 vCPUs (AMD EPYC), summing to 21 s.", "r²SCAN+rVV10 relaxation in a fixed cell (6 atoms, 243 k-points, 1 step): 9 s on 4 vCPUs (AMD EPYC).", "r²SCAN+rVV10 single point with band energies, 3 runs (6 atoms, 72 k-points, bands at 34 k-points): 7 s each on 4 vCPUs (AMD EPYC), summing to 21 s.", "Together these used 7.6 vCPU-minutes."]}}